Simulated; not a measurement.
{"material": "amorphous Ta₀.₇La₀.₃O₂.₂ on monolayer MoSe₂", "family": "amorphous insulators on monolayer channels", "design": {"channel": "MoSe2", "host": "Ta", "guest": "La", "share": 0.3, "nitrogen": 0}, "what": "one periodic stack of amorphous Ta₀.₇La₀.₃O₂.₂ and monolayer MoSe₂, with two interfaces", "formula": "La11Mo12Ta25H8O83Se24", "method": "A stack is periodic, with one perfect trigonal prismatic sheet of 12 formula units between the two faces of a film of the insulator. The film was melted and quenched alone by the learned potential PET-MAD, with every mass set to 25 u, and four hydrogens on each face, which extra anions balance (two H₂O in an oxide). Restraints kept it within 21 Å, the anions apart, and each hydrogen on an anion near its face. That potential, with D3's dispersion, laid the sheet on the film and set the stack's height. Then r²SCAN+rVV10 relaxed its atoms for up to about eight steps at Γ, and r²SCAN at one other k-point lined up the sheet and the film's middle by the potentials at their atoms. The insulator's edges are medians over 6 cells of the glass alone, which PET-MAD quenched and r²SCAN relaxed. They are from PBE0 with 1/ε∞ of exact exchange, in one snapshot of PET-MAD's zero-point and 300 K vibrations. The sheet is cut from the 2H crystal, as r²SCAN+rVV10 relaxes that. Its edges are the free sheet's in HSE06, each moved as spin–orbit coupling moves r²SCAN's. The code is our DFT code, but for the crystal, the spin–orbit shifts and the glass's ε∞, which are VASP's.", "check_against_measurements": {"summary": "This method failed its check, against 20 barriers for holes by photoemission on MoS₂ and WS₂ of one or more layers. A change of insulator was 1.31 eV off (root mean square), where 0.5 was allowed and predicting no change gives 1.28. The values were 1.0 eV off, and the worst, one each of TiO₂ and ZnO, 2.5 eV. Three changes of channel on silica were 0.95 eV off, against 0.57. Six conduction edges by internal photoemission were from 0.4 eV too low to 1.4 eV too high. These figures are from before hydrogen was tethered to the anions in the melt. The channel's gap, which the barrier for electrons subtracts, is unchecked, as are the density, the permittivity and the bonds.", "properties": {}}, "caveats": ["The barriers rest on the dipoles of the film's faces, which the potential and the assumed amount of hydrogen set, and the standard errors leave that out. The potential feels no long-range field, and nothing keeps a film unpolarised. So a stack's barriers are for the film's middle, between faces whose own can differ by 2 eV. An insulator that is grown on a sheet may meet it quite differently, and its screening of the sheet's gap isn't included.", "A stack has a gap if r²SCAN gives it over 0.3 eV at its one k-point. The others are averaged in, and the mean is unsound if they are the majority.", "By our own rule, a cell is partly crystallised if its cations' strongest Bragg peak is over half a perfect crystal's. Glassy ones have 0.15 to 0.4 of it, and some lie between.", "The hybrid's gaps of these glasses can miss those of real films by about 2 eV either way. Silica's is 9.9 eV against a measured 8.9 (Afanas'ev and Stesmans, 2000).", "The quick quench leaves defects in some films, such as molecules of water, or silicon with under four anions."], "this_stack": {"electron_barrier_ev": 1.645, "hole_barrier_ev": 2.28, "r2scan_gap_at_one_k_point_ev": 1.997}, "mean_of_all_stacks": {"electron_barrier_ev": 1.493, "hole_barrier_ev": 2.435, "percent_with_a_gap": 100.0}, "partly_crystallised": false, "strongest_bragg_peak_of_the_cations": 0.303, "closest_pair_across_without_hydrogen": {"atoms": "Se–O", "angstrom": 2.96}, "hydrogens_on_no_anion": 0, "oxygens_with_two_or_more_hydrogens": 0, "quench_ps": 14.1, "structure_from_learned_potential": {"lattice_angstrom": [[11.46, 0.0, 0.0], [-5.73, 9.924, 0.0], [0.0, 0.0, 24.133]], "sites_fractional": [["Mo", 0.1559, 0.657, 0.0693], ["Se", 0.8234, 0.3245, 0.0006], ["Se", 0.8228, 0.3231, 0.1384], ["Mo", 0.3224, 0.9908, 0.0675], ["Se", 0.9883, 0.653, 0.0024], ["Se", 0.9888, 0.6581, 0.1379], ["Mo", 0.1555, 0.1574, 0.0677], ["Se", 0.8221, 0.8233, 0.9993], ["Se", 0.8222, 0.8237, 0.1368], ["Mo", 0.3229, 0.4912, 0.0685], ["Se", 0.9883, 0.1578, 0.0001], ["Se", 0.9893, 0.1564, 0.1369], ["Mo", 0.4893, 0.8239, 0.0679], ["Se", 0.1559, 0.492, 0.0012], ["Se", 0.1568, 0.4908, 0.1379], ["Mo", 0.4902, 0.3239, 0.0689], ["Se", 0.155, 0.9895, 0.9988], ["Se", 0.1545, 0.991, 0.1354], ["Mo", 0.6562, 0.6573, 0.0682], ["Se", 0.3243, 0.3244, 0.0002], ["Se", 0.3221, 0.3241, 0.1366], ["Mo", 0.8226, 0.9901, 0.0681], ["Se", 0.4891, 0.657, 0.9995], ["Se", 0.4896, 0.6582, 0.1368], ["Mo", 0.6568, 0.1574, 0.0691], ["Se", 0.3215, 0.8235, 0.9991], ["Se", 0.3224, 0.8245, 0.1356], ["Mo", 0.8217, 0.4893, 0.07], ["Se", 0.4914, 0.1582, 0.0005], ["Se", 0.4884, 0.1564, 0.1372], ["Mo", 0.988, 0.8228, 0.0682], ["Se", 0.6573, 0.4902, 0.0002], ["Se", 0.6549, 0.4913, 0.1376], ["Mo", 0.9896, 0.3244, 0.0692], ["Se", 0.6563, 0.9915, 0.9996], ["Se", 0.6562, 0.9896, 0.1366], ["O", 0.7821, 0.8941, 0.6317], ["Ta", 0.492, 0.2103, 0.8378], ["La", 0.94, 0.2641, 0.5513], ["O", 0.7609, 0.6903, 0.8141], ["O", 0.5339, 0.3902, 0.8226], ["O", 0.9842, 0.7338, 0.8856], ["O", 0.6418, 0.7407, 0.7337], ["O", 0.4994, 0.517, 0.4282], ["O", 0.7192, 0.111, 0.5948], ["O", 0.7482, 0.6672, 0.6137], ["Ta", 0.8911, 0.508, 0.4752], ["O", 0.3956, 0.6305, 0.6887], ["Ta", 0.0373, 0.7233, 0.7097], ["O", 0.4392, 0.9105, 0.3553], ["O", 0.5979, 0.7621, 0.3659], ["Ta", 0.3773, 0.7828, 0.6724], ["Ta", 0.5919, 0.237, 0.5452], ["O", 0.5691, 0.0849, 0.5024], ["O", 0.8544, 0.1804, 0.2929], ["Ta", 0.231, 0.9935, 0.6095], ["La", 0.2784, 0.165, 0.4654], ["Ta", 0.4373, 0.3231, 0.6465], ["O", 0.5316, 0.3088, 0.4935], ["O", 0.4031, 0.3722, 0.5798], ["Ta", 0.778, 0.8471, 0.3357], ["O", 0.6314, 0.7492, 0.4836], ["O", 0.1567, 0.4532, 0.5859], ["Ta", 0.5165, 0.017, 0.4235], ["O", 0.5358, 0.2398, 0.6953], ["Ta", 0.8154, 0.2897, 0.3454], ["Ta", 0.3978, 0.0557, 0.7235], ["La", 0.4456, 0.4986, 0.7664], ["O", 0.2652, 0.4445, 0.2765], ["O", 0.2219, 0.1356, 0.3639], ["O", 0.3144, 0.622, 0.3905], ["O", 0.0696, 0.935, 0.4474], ["O", 0.9615, 0.1787, 0.6451], ["O", 0.0105, 0.4225, 0.3398], ["O", 0.4646, 0.3714, 0.3213], ["Ta", 0.2271, 0.6024, 0.5346], ["O", 0.2963, 0.1306, 0.6706], ["O", 0.9712, 0.6682, 0.53], ["O", 0.7535, 0.5512, 0.4658], ["Ta", 0.096, 0.7957, 0.4821], ["O", 0.3581, 0.5897, 0.4977], ["La", 0.1098, 0.1202, 0.7235], ["O", 0.402, 0.8869, 0.738], ["Ta", 0.1299, 0.3684, 0.8202], ["La", 0.5887, 0.8925, 0.5451], ["O", 0.7247, 0.9157, 0.2742], ["O", 0.2119, 0.1629, 0.2601], ["O", 0.0705, 0.1551, 0.49], ["O", 0.4191, 0.1526, 0.584], ["O", 0.5699, 0.8774, 0.6553], ["O", 0.3526, 0.9469, 0.6475], ["O", 0.181, 0.8668, 0.3363], ["La", 0.5934, 0.5491, 0.5277], ["La", 0.1324, 0.4412, 0.6796], ["O", 0.7877, 0.3488, 0.5248], ["O", 0.9557, 0.3722, 0.8514], ["Ta", 0.7797, 0.0641, 0.6619], ["La", 0.1566, 0.9102, 0.8338], ["O", 0.6478, 0.3663, 0.6112], ["Ta", 0.9269, 0.9844, 0.4761], ["O", 0.3277, 0.1231, 0.7786], ["O", 0.2367, 0.7598, 0.4956], ["O", 0.9183, 0.8239, 0.7026], ["O", 0.1689, 0.6686, 0.6898], ["La", 0.8109, 0.5197, 0.8356], ["Ta", 0.9164, 0.8358, 0.6152], ["Ta", 0.7599, 0.3701, 0.6802], ["O", 0.9037, 0.3775, 0.6431], ["O", 0.0176, 0.6632, 0.427], ["O", 0.3838, 0.0611, 0.4258], ["O", 0.4931, 0.8557, 0.4533], ["O", 0.8707, 0.5664, 0.6863], ["O", 0.745, 0.9306, 0.8324], ["O", 0.1822, 0.9103, 0.73], ["O", 0.9703, 0.9357, 0.304], ["O", 0.0737, 0.8056, 0.6249], ["O", 0.2544, 0.5305, 0.7906], ["O", 0.0505, 0.4853, 0.4975], ["Ta", 0.2872, 0.3069, 0.3135], ["Ta", 0.1514, 0.0044, 0.3079], ["O", 0.3553, 0.0919, 0.8841], ["O", 0.3245, 0.7328, 0.5936], ["O", 0.2732, 0.9711, 0.2506], ["O", 0.7691, 0.6845, 0.3283], ["O", 0.8092, 0.0366, 0.506], ["O", 0.2083, 0.3556, 0.3732], ["La", 0.7666, 0.1723, 0.7976], ["O", 0.0771, 0.0239, 0.6212], ["O", 0.5282, 0.6753, 0.5877], ["O", 0.3018, 0.3439, 0.6914], ["O", 0.4673, 0.9102, 0.2445], ["O", 0.8259, 0.0115, 0.7339], ["Ta", 0.4902, 0.6759, 0.4287], ["O", 0.5528, 0.5078, 0.6774], ["O", 0.2114, 0.9712, 0.5327], ["O", 0.6821, 0.1341, 0.3864], ["Ta", 0.3225, 0.8492, 0.2973], ["O", 0.9082, 0.8668, 0.5377], ["O", 0.8557, 0.9475, 0.4018], ["O", 0.5335, 0.1066, 0.7851], ["O", 0.2333, 0.6638, 0.2905], ["La", 0.6637, 0.4827, 0.3731], ["O", 0.7826, 0.3795, 0.7595], ["O", 0.8249, 0.3969, 0.4103], ["O", 0.7253, 0.1714, 0.7021], ["O", 0.0008, 0.9611, 0.7993], ["O", 0.2267, 0.2845, 0.8033], ["O", 0.0119, 0.2832, 0.7588], ["O", 0.7221, 0.3482, 0.3075], ["O", 0.1422, 0.3418, 0.8996], ["O", 0.6645, 0.267, 0.8674], ["Ta", 0.198, 0.5048, 0.3371], ["Ta", 0.8133, 0.8483, 0.7759], ["Ta", 0.6139, 0.7005, 0.6545], ["O", 0.0158, 0.6822, 0.784], ["H", 0.7701, 0.0152, 0.2736], ["H", 0.3275, 0.0316, 0.2212], ["H", 0.9353, 0.2207, 0.2711], ["H", 0.5491, 0.9078, 0.2533], ["H", 0.9542, 0.7526, 0.92], ["H", 0.726, 0.89, 0.8686], ["H", 0.1992, 0.3068, 0.9112], ["H", 0.951, 0.3607, 0.8912]]}, "structure_after_r2scan": {"lattice_angstrom": [[11.46, 0.0, 0.0], [-5.73, 9.924, 0.0], [0.0, 0.0, 24.133]], "sites_fractional": [["Mo", 0.1128, 0.6199, 0.0722], ["Se", 0.7809, 0.2867, 0.0034], ["Se", 0.781, 0.286, 0.1418], ["Mo", 0.2806, 0.9539, 0.0713], ["Se", 0.9445, 0.6152, 0.0041], ["Se", 0.9464, 0.6206, 0.1413], ["Mo", 0.1139, 0.1213, 0.0707], ["Se", 0.7803, 0.786, 0.0018], ["Se", 0.7807, 0.7868, 0.14], ["Mo", 0.2806, 0.4547, 0.0712], ["Se", 0.9476, 0.122, 0.0021], ["Se", 0.9478, 0.1197, 0.1404], ["Mo", 0.4475, 0.7872, 0.0712], ["Se", 0.1128, 0.4552, 0.0035], ["Se", 0.1146, 0.454, 0.1412], ["Mo", 0.4478, 0.2871, 0.0717], ["Se", 0.1145, 0.9542, 0.0021], ["Se", 0.1118, 0.9537, 0.1391], ["Mo", 0.6137, 0.6202, 0.0712], ["Se", 0.2827, 0.2881, 0.0028], ["Se", 0.2802, 0.2881, 0.1397], ["Mo", 0.782, 0.9537, 0.0707], ["Se", 0.4471, 0.6204, 0.0022], ["Se", 0.4474, 0.6209, 0.1404], ["Mo", 0.6151, 0.1199, 0.0722], ["Se", 0.2794, 0.7864, 0.0026], ["Se", 0.28, 0.7864, 0.1397], ["Mo", 0.7792, 0.4518, 0.073], ["Se", 0.4496, 0.1206, 0.0034], ["Se", 0.4478, 0.1207, 0.1405], ["Mo", 0.9463, 0.7858, 0.0709], ["Se", 0.6147, 0.453, 0.0028], ["Se", 0.6127, 0.454, 0.1411], ["Mo", 0.9476, 0.2873, 0.0722], ["Se", 0.6145, 0.9543, 0.0023], ["Se", 0.6164, 0.9525, 0.1396], ["O", 0.7938, 0.9089, 0.6276], ["Ta", 0.4993, 0.2282, 0.8358], ["La", 0.9556, 0.2814, 0.5497], ["O", 0.7742, 0.7123, 0.8148], ["O", 0.5442, 0.4087, 0.8195], ["O", 0.9996, 0.7421, 0.886], ["O", 0.6535, 0.7515, 0.7313], ["O", 0.5036, 0.5018, 0.4348], ["O", 0.718, 0.132, 0.5912], ["O", 0.7657, 0.6829, 0.6126], ["Ta", 0.9202, 0.5392, 0.4755], ["O", 0.4046, 0.6441, 0.688], ["Ta", 0.0488, 0.7399, 0.7083], ["O", 0.437, 0.9072, 0.354], ["O", 0.6267, 0.7259, 0.3678], ["Ta", 0.3883, 0.7966, 0.6712], ["Ta", 0.6144, 0.2387, 0.5465], ["O", 0.5654, 0.0773, 0.5013], ["O", 0.834, 0.1699, 0.3014], ["Ta", 0.2458, 0.0068, 0.6065], ["La", 0.3015, 0.1848, 0.4678], ["Ta", 0.4477, 0.332, 0.644], ["O", 0.5496, 0.3062, 0.4928], ["O", 0.4075, 0.3705, 0.5758], ["Ta", 0.802, 0.8572, 0.3358], ["O", 0.6434, 0.7442, 0.4849], ["O", 0.171, 0.4651, 0.5848], ["Ta", 0.5077, 0.0068, 0.4249], ["O", 0.5468, 0.255, 0.6934], ["Ta", 0.8142, 0.2991, 0.3508], ["Ta", 0.4083, 0.0693, 0.7223], ["La", 0.4518, 0.5119, 0.7628], ["O", 0.2712, 0.4466, 0.2779], ["O", 0.2667, 0.1563, 0.3644], ["O", 0.3365, 0.6242, 0.3885], ["O", 0.0833, 0.9514, 0.4435], ["O", 0.9633, 0.1872, 0.64], ["O", 0.0162, 0.4045, 0.3465], ["O", 0.498, 0.4081, 0.318], ["Ta", 0.246, 0.6165, 0.5333], ["O", 0.3076, 0.1419, 0.6688], ["O", 0.0231, 0.7097, 0.5197], ["O", 0.7816, 0.5809, 0.4674], ["Ta", 0.1478, 0.8272, 0.4655], ["O", 0.3747, 0.5982, 0.4974], ["La", 0.1233, 0.1357, 0.7222], ["O", 0.421, 0.9042, 0.736], ["Ta", 0.138, 0.3797, 0.8186], ["La", 0.6049, 0.8982, 0.5414], ["O", 0.7237, 0.9107, 0.2784], ["O", 0.2461, 0.177, 0.2614], ["O", 0.0923, 0.1719, 0.4889], ["O", 0.4399, 0.1639, 0.5851], ["O", 0.5831, 0.8895, 0.6517], ["O", 0.3622, 0.9578, 0.6469], ["O", 0.1875, 0.877, 0.3411], ["La", 0.6104, 0.5473, 0.531], ["La", 0.1458, 0.4573, 0.6781], ["O", 0.806, 0.3696, 0.5224], ["O", 0.9633, 0.3848, 0.8489], ["Ta", 0.7828, 0.0755, 0.6588], ["La", 0.1657, 0.9248, 0.8331], ["O", 0.66, 0.3809, 0.6083], ["Ta", 0.9472, 0.9998, 0.4753], ["O", 0.3386, 0.141, 0.7767], ["O", 0.2746, 0.7736, 0.4888], ["O", 0.9325, 0.842, 0.7014], ["O", 0.1821, 0.6859, 0.6891], ["La", 0.82, 0.5348, 0.8337], ["Ta", 0.9329, 0.8549, 0.6128], ["Ta", 0.7727, 0.3868, 0.6777], ["O", 0.9168, 0.3936, 0.6412], ["O", 0.0462, 0.6761, 0.4197], ["O", 0.3428, 0.0045, 0.4344], ["O", 0.5297, 0.863, 0.4446], ["O", 0.8853, 0.5833, 0.6833], ["O", 0.754, 0.9489, 0.8293], ["O", 0.1968, 0.925, 0.7309], ["O", 0.9947, 0.9789, 0.3084], ["O", 0.0868, 0.821, 0.6237], ["O", 0.2625, 0.5434, 0.7902], ["O", 0.0696, 0.5016, 0.4962], ["Ta", 0.3179, 0.3239, 0.3136], ["Ta", 0.1707, 0.0214, 0.3108], ["O", 0.3633, 0.111, 0.8827], ["O", 0.337, 0.7469, 0.5918], ["O", 0.2592, 0.9577, 0.2509], ["O", 0.8283, 0.7148, 0.3239], ["O", 0.8286, 0.0517, 0.5069], ["O", 0.2329, 0.3603, 0.3749], ["La", 0.7751, 0.1875, 0.7949], ["O", 0.0925, 0.04, 0.6181], ["O", 0.5371, 0.6799, 0.5871], ["O", 0.3112, 0.3555, 0.6888], ["O", 0.452, 0.9011, 0.2429], ["O", 0.8285, 0.0243, 0.73], ["Ta", 0.5059, 0.6666, 0.4297], ["O", 0.5634, 0.5186, 0.673], ["O", 0.2269, 0.986, 0.5304], ["O", 0.6588, 0.1519, 0.389], ["Ta", 0.3129, 0.8407, 0.2987], ["O", 0.9216, 0.8807, 0.5358], ["O", 0.8595, 0.954, 0.4037], ["O", 0.5427, 0.1233, 0.7842], ["O", 0.2212, 0.6549, 0.2955], ["La", 0.6944, 0.5205, 0.3722], ["O", 0.7941, 0.3969, 0.7571], ["O", 0.8418, 0.4205, 0.4113], ["O", 0.7365, 0.189, 0.6991], ["O", 0.01, 0.9782, 0.7974], ["O", 0.2395, 0.3006, 0.8014], ["O", 0.024, 0.2954, 0.7561], ["O", 0.7417, 0.3734, 0.3091], ["O", 0.1367, 0.3371, 0.8977], ["O", 0.6736, 0.2864, 0.8647], ["Ta", 0.2043, 0.5, 0.3403], ["Ta", 0.8229, 0.865, 0.7739], ["Ta", 0.6306, 0.7153, 0.6518], ["O", 0.0235, 0.6952, 0.7822], ["H", 0.7551, 0.0089, 0.2813], ["H", 0.3161, 0.0162, 0.2213], ["H", 0.9201, 0.1993, 0.2842], ["H", 0.5341, 0.8998, 0.2522], ["H", 0.9716, 0.7627, 0.9206], ["H", 0.7333, 0.9073, 0.8655], ["H", 0.1974, 0.3058, 0.9086], ["H", 0.959, 0.3731, 0.8887]]}, "definitions": "The barrier for holes is the channel's valence edge less the insulator's, and that for electrons is the insulator's conduction edge less the channel's. By our own rule, the glass's valence edge passes over one filled level for every 20 anions, which in oxides usually puts it 0.2 to 0.7 eV under the highest, and with nitrogen can put it further. Its conduction edge passes over up to as many empty levels that are spread over fewer than ten atoms.", "run_times": ["r²SCAN and HSE06 on the channel in our DFT code, 2 runs (3 to 12 atoms): 10 to 58 s each on 16 vCPUs (AMD EPYC).", "melt, quench and vibrations of the glass with PET-MAD, 6 runs (96 atoms): 793 to 2,011 s each on 4 vCPUs (AMD EPYC, Intel Xeon).", "r²SCAN relaxation of the glass in our DFT code, 6 runs (96 atoms): 142 to 574 s each on 16 vCPUs (AMD EPYC, Intel Xeon).", "levels of the glass in our DFT code, once with HSE06 and twice with dielectric-dependent PBE0, 6 runs (96 atoms): 222 to 411 s each on 16 vCPUs (AMD EPYC, Intel Xeon).", "melt and quench of the film with PET-MAD, 16 runs (127 atoms): 1,519 to 6,025 s each on 4 vCPUs (AMD EPYC).", "relaxation of the sheet on the film with PET-MAD and D3, 16 runs (163 atoms): 392 to 1,162 s each on 4 vCPUs (AMD EPYC).", "r²SCAN+rVV10 relaxation of the stack in our DFT code, 16 runs (163 atoms): 99 to 319 s each on 16 vCPUs (AMD EPYC, Intel Xeon)."]}